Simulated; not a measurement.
{"reaction": "GaMe2(SiCl3) → GaMe2 + SiCl3", "what": "Loss of SiCl3 from dimethyl(trichlorosilyl)gallium as a radical, in the gas", "ligands": {"Me": "methyl", "SiCl3": "trichlorosilyl"}, "about": "Each species is calculated as one uncharged molecule in vacuum, in its lowest form found, whatever its form in a real solid, liquid or vapour. Molecules are chosen to fill series, and some have never been made.", "series": ["Loss of SiCl3 from MMe2(SiCl3) as a radical, in the gas", "Loss of X from GaMe2X as a radical, in the gas"], "method": {"program": "The DFT code, in Gaussian basis sets, with all electrons and scalar relativity (X2C).", "structures": "Shapes, conformers and spins were searched with the learned potential OrbMol-v2. The lowest few of each spin were then relaxed in PBE0-D3(BJ), which also gave the harmonic vibrations. That used x2c-TZVPPall on C and H, and the energies' basis on other atoms.", "energies": "Single points on those structures, each with a search for lower electronic states, in x2c-TZVPPall (quadruple zeta from K on) with added diffuse functions, and with no counterpoise correction. Open shells are unrestricted, and so is a singlet where that lowers it. Each species has the spin that is lowest in ωB97M-V, which is the main method. ωB97M(2) is a double hybrid.", "CCSD(T)": "On restricted Hartree–Fock orbitals, in x2c-TZVPPall, plus MP2's change on going to x2c-QZVPPall with added diffuse functions. Hf to Hg instead have cc-pwCVTZ-PP and cc-pwCVQZ-PP, with core potentials. The valence is correlated, with any shells just under it, and the rest is frozen. It isn't extrapolated to a complete basis.", "thermal_terms": "An ideal gas at 1 bar, of rigid rotors with PBE0-D3(BJ)'s unscaled harmonic vibrations. The entropy of modes under about 100 cm⁻¹ is damped by Grimme's formula. Only one conformer counts, so entropies and free energies of floppy molecules are rough. All the methods share these terms, and the spin–orbit shift.", "charges_and_bond_orders": "Intrinsic charges and spin populations come from the DFT code's own form of intrinsic atomic orbitals, and bond orders are Wiberg–Mayer indices in similar orbitals.", "spin_orbit_coupling": "Only degenerate radicals' first-order lowering is counted, from their PBE0 orbitals, or for a free atom from the DFT code's built-in PBE atom."}, "check_against_measurements": "This reaction counts as unchecked, as the check had too few cases like it. On 36 measured main-group bond enthalpies (nearly all to H, halogens or alkyls, and none of them to Ga or In), ωB97M-V is off by a mean of 10 kJ/mol (3.1%), and passes the marks that were set beforehand.", "check_of_the_search": "Of 139 random reactions that were searched again, with 2.5 times the effort and other random starts, 0 of 263 species and 2 of 32 saddles came out over 4 kJ/mol lower. The largest fall in a barrier was 41 kJ/mol (13%). The reaction enthalpies moved by a mean of 0.1 kJ/mol (0.04%). That leaves out 1 whose repeat hadn't ended.", "products_less_reactants": {"enthalpy_at_298_K_kJ_per_mol": {"ωB97M-V": 303.6, "PBE0-D3(BJ)": 292.9, "r²SCAN-D4": 279.8, "ωB97M(2)": 306.4, "CCSD(T)": 306.5}, "agreement": "The 5 values agree on its sign. They span 27 kJ/mol, or 9% of ωB97M-V's.", "its_parts_kJ_per_mol": {"ωB97M-V electronic energy": 311.7, "spin–orbit shift": 0.0, "PBE0-D3(BJ) zero-point energy": -6.7, "heating to 298 K": -1.3}, "PBE0-D3(BJ)_entropy_at_298_K_J_per_mol_K": 167, "ωB97M-V_Gibbs_energy_at_1_bar_kJ_per_mol": {"298 K": 254, "500 K": 217, "700 K": 181}, "D3(BJ)_dispersion's_part_of_PBE0's_value_kJ_per_mol": 11.1}, "the_broken_bond_in_PBE0-D3(BJ)": {"ligand": "SiCl3", "distances_Å": {"Ga–Si": 2.42}, "bond_order": 0.84, "relaxed_force_constant_N_per_m": 127, "ligand's_intrinsic_charge_e": -0.15, "ligand's_Bader_charge_e": -0.35, "electronic_energy_to_part_the_unrelaxed_fragments_kJ_per_mol": 307, "their_relaxation_afterwards_kJ_per_mol": {"the rest": -3, "the ligand": -4}}, "ceilings_on_the_rate": {"method": "A rough ceiling, as no path was searched: the equilibrium constant, times the rate at which the two products would rejoin if every collision of hard spheres 5 Å across did so, and at most kT/h. A barrier to rejoining, a change of spin or the need to line up makes the real rate lower, perhaps by powers of ten. It's the forward rate alone, in the high-pressure limit, so a small molecule at a reactor's pressure can be far slower, and a surface far faster. The rates aren't checked against measurements, and an error of 10 kJ/mol changes one 8-fold at 300 °C. The methods share their entropies, whose error can be tenfold too, and isn't in the spread.", "200 °C": {"log10_of_the_rate_per_s": {"ωB97M-V": -14.8, "PBE0-D3(BJ)": -13.6, "r²SCAN-D4": -12.2, "ωB97M(2)": -15.1, "CCSD(T)": -15.1}, "spread_across_methods_in_powers_of_ten": 2.9, "in_ωB97M-V": {"set_by": "the products' parting", "ΔH_kJ_per_mol": 301, "log10_of_the_prefactor_of_exp(−ΔH/RT)_per_s": 18.5}}, "300 °C": {"log10_of_the_rate_per_s": {"ωB97M-V": -8.9, "PBE0-D3(BJ)": -7.9, "r²SCAN-D4": -6.7, "ωB97M(2)": -9.2, "CCSD(T)": -9.2}, "spread_across_methods_in_powers_of_ten": 2.4, "in_ωB97M-V": {"set_by": "the products' parting", "ΔH_kJ_per_mol": 300, "log10_of_the_prefactor_of_exp(−ΔH/RT)_per_s": 18.4}}, "400 °C": {"log10_of_the_rate_per_s": {"ωB97M-V": -4.8, "PBE0-D3(BJ)": -4.0, "r²SCAN-D4": -2.9, "ωB97M(2)": -5.0, "CCSD(T)": -5.0}, "spread_across_methods_in_powers_of_ten": 2.1, "in_ωB97M-V": {"set_by": "the products' parting", "ΔH_kJ_per_mol": 299, "log10_of_the_prefactor_of_exp(−ΔH/RT)_per_s": 18.4}}}, "species": [{"species": "GaMe2(SiCl3)", "name": "dimethyl(trichlorosilyl)gallium", "formula": "C2H6Cl3GaSi", "spin": "singlet", "starts_relaxed": {"by the learned potential": 16, "by DFT, until clearly higher": 1}, "in_PBE0-D3(BJ)": {"bonds_to_the_centre": [{"ligand": "Me", "count": 2, "distances_Å": {"Ga–C": 1.951}, "bond_order": 0.91, "relaxed_force_constant_N_per_m": 234, "ligand's_intrinsic_charge_e": -0.27}, {"ligand": "SiCl3", "count": 1, "distances_Å": {"Ga–Si": 2.42}, "bond_order": 0.84, "relaxed_force_constant_N_per_m": 127, "ligand's_intrinsic_charge_e": -0.15}], "angles_degrees": {"C–Ga–C": [126], "C–Ga–Si": [116, 118]}, "centre's_charge_e": {"intrinsic": 0.69, "Bader": 1.12}, "dipole_moment_D": 3.27, "highest_filled_level_eV": -7.48, "orbital_gap_eV": 5.55, "zero_point_energy_kJ_per_mol": 203.0, "entropy_at_298_K_J_per_mol_K": 476, "strongest_harmonic_infrared_bands_[cm⁻¹,km/mol]": [[160, 28], [519, 91], [555, 230], [602, 61], [783, 111]], "atoms_Å": "Ga 0.000 0.000 0.000; C 0.601 -1.144 -1.462; H 0.672 -2.183 -1.138; H 1.602 -0.832 -1.772; H -0.063 -1.078 -2.325; C -1.372 1.383 -0.113; H -1.079 2.274 0.443; H -2.290 1.005 0.346; H -1.591 1.653 -1.146; Cl 1.083 -2.325 2.696; Si 1.073 -0.340 2.142; Cl 3.043 0.270 2.069; Cl 0.191 0.698 3.687"}}, {"species": "GaMe2", "name": "dimethylgallium", "formula": "C2H6Ga", "spin": "doublet", "⟨S²⟩_in_ωB97M-V": 0.752, "starts_relaxed": {"by the learned potential": 16, "by DFT, until clearly higher": 1}, "in_PBE0-D3(BJ)": {"bonds_to_the_centre": [{"ligand": "Me", "count": 2, "distances_Å": {"Ga–C": 1.987}, "bond_order": 0.91, "relaxed_force_constant_N_per_m": 194, "ligand's_intrinsic_charge_e": -0.29}], "angles_degrees": {"C–Ga–C": [119]}, "centre's_charge_e": {"intrinsic": 0.59, "Bader": 0.81}, "centre's_intrinsic_spin_population": 0.76, "dipole_moment_D": 0.6, "highest_filled_level_eV": -4.92, "orbital_gap_eV": 3.0, "zero_point_energy_kJ_per_mol": 183.1, "entropy_at_298_K_J_per_mol_K": 323, "strongest_harmonic_infrared_bands_[cm⁻¹,km/mol]": [[501, 15], [542, 47], [774, 46], [3034, 21], [3117, 23]], "atoms_Å": "Ga 0.000 0.000 0.000; C -1.288 1.513 0.033; H -2.284 1.221 0.361; H -0.901 2.288 0.702; H -1.352 1.936 -0.973; C 1.880 0.365 -0.533; H 2.501 -0.528 -0.547; H 2.306 1.087 0.170; H 1.880 0.819 -1.527"}}, {"species": "SiCl3", "name": "trichlorosilyl radical", "formula": "Cl3Si", "smiles": "Cl[Si](Cl)Cl", "spin": "doublet", "⟨S²⟩_in_ωB97M-V": 0.752}], "run_times": ["search over shapes, conformers and spins, with the learned potential OrbMol-v2, 3 runs (4 to 13 atoms): 11 to 42 s each on 4 vCPUs (AMD EPYC, Intel Xeon).", "PBE0-D3(BJ) relaxations and vibrations, in the DFT code (13 atoms): 138 s on 8 vCPUs (AMD EPYC).", "single points in four functionals, with PBE0's charges and bond orders, in the DFT code (13 atoms): 104 s on 8 vCPUs (AMD EPYC).", "PBE0-D3(BJ) relaxations and vibrations, in the DFT code, 2 runs (4 to 9 atoms): 72 to 87 s each on 4 vCPUs (AMD EPYC).", "single points in four functionals, with PBE0's charges and bond orders, in the DFT code, 2 runs (4 to 9 atoms): 17 to 61 s each on 4 vCPUs (AMD EPYC).", "CCSD(T) in a triple-zeta basis, and MP2 in a quadruple-zeta one, in the DFT code (13 atoms): 159 s on 16 vCPUs (AMD EPYC).", "CCSD(T) in a triple-zeta basis, and MP2 in a quadruple-zeta one, in the DFT code, 2 runs (4 to 9 atoms): 16 to 42 s each on 8 vCPUs (AMD EPYC).", "PBE0-D3(BJ) single points of the two unrelaxed fragments, in the DFT code (9 atoms): 11 s on 4 vCPUs (AMD EPYC)."]}